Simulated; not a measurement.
{"formula": "BaSr2ThSe7", "space_group": "Imm2", "property": "Bader charges", "method": {"name": "r²SCAN+rVV10, with Bader's analysis of the density", "program": "our DFT code", "known_error": "In our tests on over 100 crystals, our DFT code's and VASP's mean charges of an element differed by 0.01 e in the median, and by about 0.3 e at most, in perchlorates, where our DFT code's match a calculation with all the electrons."}, "notes": ["Sites are numbered by element in the order of the structure's list, and are given only where an element's atoms differ by 0.05 e or more.", "A Bader charge is not an oxidation state: in a salt it's usually smaller, and in an alloy it also counts how the atoms share the space.", "Our own script averages the atoms' charges, and gives any maximum of the density on a bond between two like atoms of a non-metal or metalloid to those atoms.", "The values leave out spin–orbit coupling.", "The remaining notes are on the crystal's structure and ground state.", "The gap in r²SCAN+rVV10 is typically 20 to 30% too narrow, by our tests."], "values": {"mean_charges_e": {"Ba": 1.4, "Sr": 1.54, "Th": 2.23, "Se": -0.96}, "charges_of_unlike_sites_e": {"Se1": -1.29, "Se2": -0.68, "Se3": -1.33, "Se4": -0.69}, "mean_basin_volumes_Å3": {"Ba": 24.7, "Sr": 20.8, "Th": 20.7, "Se": 34.5}}, "structure": {"cell": {"a": 5.796, "b": 12.155, "c": 9.351}, "sites": [["Ba", "2a", 0, 0, 0], ["Sr", "4d", 0, 0.263, 0.2925], ["Th", "2b", 0, 0.5, 0.9034], ["Se", "2a", 0, 0, 0.3474], ["Se", "4c", 0.295, 0, 0.6999], ["Se", "4d", 0, 0.2632, 0.9474], ["Se", "4d", 0, 0.4018, 0.6042]], "relaxed_in": "r²SCAN+rVV10", "starting_structure": "a calculated one, made by putting other elements into a structure from the Materials Project or the Crystallography Open Database and relaxing it with the learned potential PET-OMat"}, "ground_state": {"method": "r²SCAN+rVV10", "program": "our DFT code", "energy_above_hull_meV_per_atom": 43, "magnetic_order": "none"}, "run_times": {"this_property": ["Our DFT code, r²SCAN+rVV10 single point with Bader charges (11 atoms, 135 k-points): 65 s on 4 vCPUs (Intel Xeon)."]}}